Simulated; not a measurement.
{"formula": "BaNbSbO6", "space_group": "P-31c", "property": "effective masses", "method": {"name": "r²SCAN without spin–orbit coupling or phonons, as the bare bands' conductivity masses, averaged over each edge's carriers at 300 K", "program": "The DFT code and BoltzTraP2 26.3.1", "known_error": "In our tests against HSE06 with spin–orbit coupling, r²SCAN's mean masses were 8% off for the electrons of 12 semiconductors and 13% off for the holes of nine, which were mostly too light."}, "notes": ["A carrier's mass is the harmonic mean over directions.", "The distance to the next band is the least at one k-point, among the states within 0.1 eV of the edge.", "A density-of-states mass gives the effective density of states at 300 K, and can lie under the conductivity mass where a band isn't parabolic.", "Values are capped at 50 mₑ. A heavier mass is only rough, and the interpolation's noise can make it far too light.", "The remaining notes are on the crystal's structure and ground state.", "In a wide-gap oxide of Ti, V, Nb, Ta, Mo or W, the gap in r²SCAN is typically 0 to 15% below the measured edge of absorption, by our tests."], "values": {"electron_mass_mₑ": 0.95, "electron_masses_by_direction_mₑ": {"in the ab plane": 0.63, "along c": "over 50"}, "electron_density_of_states_mass_mₑ": 2.3, "effective_density_of_conduction_states_at_300_K_per_cm3": 9e+19, "conduction_bottom_at": "Γ", "distance_to_the_next_conduction_band_eV": 0.0, "hole_mass_mₑ": 2.4, "hole_masses_by_direction_mₑ": {"in the ab plane": 2.6, "along c": 2.0}, "hole_density_of_states_mass_mₑ": 2.1, "effective_density_of_valence_states_at_300_K_per_cm3": 7.7e+19, "valence_top_at": "Γ", "distance_to_the_next_valence_band_eV": 0.13}, "structure": {"cell": {"a": 5.368, "c": 11.401}, "sites": [["Ba", "2b", 0, 0, 0], ["Nb", "2c", "1/3", "2/3", 0.25], ["Sb", "2d", "2/3", "1/3", 0.25], ["O", "12i", 0.0012, 0.393, 0.6523]], "relaxed_in": "r²SCAN", "starting_structure": "a calculated one from the Alexandria database"}, "ground_state": {"method": "r²SCAN", "program": "dft", "energy_above_hull_meV_per_atom": 47, "magnetic_order": "none"}, "notes_on_the_results": {"notes": ["Electrons, whose edge lies at Γ: 0.63 mₑ in the ab plane and 150 along c, with a harmonic mean of 0.95. Their density-of-states mass, with all bands and valleys, is 2.34 mₑ. At the edge's own wavevector, the next band lies 0.01 eV higher. Among the states within 0.1 eV of the edge, that vertical distance falls to zero."]}, "run_times": {"this_property": ["r²SCAN single point with band energies (18 atoms, 48 k-points, bands at 35 k-points): 19 s on 4 vCPUs (AMD EPYC).", "r²SCAN single point with band energies, 4 runs (18 atoms, 48 k-points): from 12 s (bands at 87 k-points) to 27 s (bands at 320 k-points) on 16 vCPUs (AMD EPYC), summing to 77 s.", "BoltzTraP2, band interpolation and Boltzmann transport (18 atoms, 10 bands, 226 irreducible k-points): 6 s on 4 vCPUs (Intel Xeon).", "Together these used 22 vCPU-minutes."]}}